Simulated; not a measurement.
{"formula": "RbSrPuCl6", "space_group": "P-31c", "property": "relaxed structure and formation energy", "method": {"name": "r²SCAN+rVV10", "program": "dft", "known_error": "On compounds of Pa to Cm in our tests, with or without rVV10, it missed over 50 measured formation enthalpies by 0.07 to 0.08 eV per atom and 147 volumes by 2.2% on average."}, "notes": ["A learned potential took the relaxation's first steps, and DFT finished it. No distortion of lower symmetry was looked for, except any that an order of spins or orbitals brings, so the crystal may be unstable against one.", "The values with spin–orbit coupling rest on a further run, with no atom moved and the spins started along c. All the others leave it out. With Pa to Cm we haven't tested the coupling's effect on the formation energy against measurement, and it can differ much between functionals and between programs.", "The hull is built from a list of measured and predicted phases of these elements, in the same method. Most of those were relaxed by a learned potential and then loosely by DFT, which in a few left the potential's cell as it was.", "In our tests the cohesive energies of Th to Cm missed by up to 1 eV per atom.", "The density takes Pu's mass number as 244.", "Our list of phases has no other structure of this formula, so none was compared.", "A partly filled 5f shell has several states in r²SCAN, and a calculation can end in one that is up to 0.1 eV per atom above the lowest, with another gap and another ranking of the magnetic orders.", "The moments on plutonium are the spins alone, without the orbital moment, which opposes the spin and is usually as large or larger. The real moments on plutonium, and their order, may be quite different, or they may vanish. With five 5f electrons plutonium's real moment is about 1 μB at most, and with six it is zero, so a larger spin here doesn't mean a larger real moment.", "Plutonium has no stable isotope, so this crystal is radioactive.", "With spin–orbit coupling a gap in r²SCAN+rVV10 is usually too narrow, so it needn't be nearer the real one than the gap without.", "r²SCAN+rVV10 can choose the wrong magnetic order, or give one to a crystal that really has none."], "caution": "Some of these results are doubtful; see the notes after them.", "values": {"formation_energy_eV_per_atom": -2.556, "energy_above_hull_meV_per_atom": 77, "cohesive_energy_eV_per_atom": 4.15, "band_gap_eV": 1.13, "gap_is_direct": true, "least_direct_gap_eV": 1.13, "density_g_per_cm3": 3.37, "volume_Å3_per_atom": 34.5, "magnetic_order": "ferromagnetic", "kind_of_order_is_decided_in_this_method": false, "net_moment_μB_per_formula_unit": 5.0, "formation_energy_with_spin_orbit_eV_per_atom": -2.544, "band_gap_with_spin_orbit_eV": 0.98, "dimensions_of_bonding": 3, "is_polar": false, "nearest_neighbours_Å": {"Pu–Cl": 2.73, "Sr–Cl": 2.88, "Rb–Cl": 3.25}, "neighbours": {"Rb": "6 Cl at 3.25 Å [RbCl₆ octahedron, angles 85 to 95°]", "Sr": "6 Cl at 2.88 Å [SrCl₆ octahedron, angles 77 to 95°]", "Pu": "6 Cl at 2.73 Å [PuCl₆ octahedron, angles 83 to 94°]", "Cl": "1 Pu at 2.73 Å, 1 Sr at 2.88 Å and 1 Rb at 3.25 Å"}, "lowest_mixture_of_other_formulas": [{"formula": "Rb2PuCl5", "space_group": "Pnma", "share_of_atoms": 0.444, "formation_energy_eV_per_atom": -2.468, "structure_is_from": "the Materials Project"}, {"formula": "SrCl2", "space_group": "Pnma", "share_of_atoms": 0.333, "formation_energy_eV_per_atom": -2.932, "structure_is_by_analogy": true}, {"formula": "PuCl3", "space_group": "P6_3/m", "share_of_atoms": 0.222, "formation_energy_eV_per_atom": -2.514, "structure_is_from": "the Materials Project"}], "energy_above_that_mixture_meV_per_atom": 77}, "structure": {"cell": {"a": 7.451, "c": 12.915}, "sites": [["Rb", "2b", 0, 0, 0], ["Sr", "2c", "1/3", "2/3", 0.25], ["Pu", "2d", "2/3", "1/3", 0.25], ["Cl", "12i", 0.0158, 0.3779, 0.6324]], "relaxed_in": "r²SCAN+rVV10", "before_relaxation": {"source": "a calculated one from the Alexandria database", "space_group": "P-31c", "cell": {"a": 7.506, "c": 13.849}, "sites": [["Rb", "2b", 0, 0, 0], ["Sr", "2c", "1/3", "2/3", 0.25], ["Pu", "2d", "2/3", "1/3", 0.25], ["Cl", "12i", 0.0177, 0.3767, 0.6406]]}}, "notes_on_the_results": {"notes": ["Through its 6 Cl, Sr shares edges with 3 Pu. Through its 6 Cl, Pu shares edges with 3 Sr. That count leaves out Rb.", "The formation energy is relative to bcc Rb, fcc Sr (ferromagnetic in r²SCAN+rVV10, unlike the real metal; the moments lower that metal by about 8 meV per Sr atom), distorted δ-Pu (not its usual form, antiferromagnetic in r²SCAN+rVV10, unlike the real metal) and Cl₂ molecules.", "The SrCl₂ in the mixture lies 9 meV per atom below a measured form, which is in space group Fm-3m (COD 1541509).", "The magnetic order is undecided, since the lowest states are too close to rank with confidence. The spins lie 7.4 Å or more apart and hardly couple, so they would be paramagnetic at all but the lowest temperatures.", "A distortion to a lower symmetry strains the crystal by up to 0.4% and shifts atoms by up to 0.03 Å, which is averaged out in the structure that is given.", "The band gap is direct, at M. Both edges of the gap belong to the majority spin. The valence bands are as high at L, to within 0.01 eV. r²SCAN puts the filled 5f levels of plutonium too high and the empty ones too low, so the real gap may be much wider than r²SCAN's, as it was by 1.5 to 2 eV in our tests of three dioxides."]}, "run_times": {"relaxation_and_ground_state": ["The learned potential PET-OMat, first guess at the structure, which DFT may not use (18 atoms): 6 s on 4 vCPUs (AMD EPYC).", "r²SCAN+rVV10 single point (18 atoms, 18 k-points, spin-polarised): 2.2 min on 4 vCPUs (Intel Xeon).", "r²SCAN+rVV10 single point, 22 runs (spin-polarised): from 33 s (18 atoms, 100 k-points, light settings) to 4.2 min (18 atoms, 60 k-points) on 16 vCPUs (Intel Xeon), summing to 36 min.", "r²SCAN+rVV10 relaxation, 4 runs (spin-polarised): from 98 s (18 atoms, 75 k-points, 2 steps) to 6.7 min (18 atoms, 18 k-points, 13 steps) on 16 vCPUs (Intel Xeon), summing to 18 min.", "r²SCAN+rVV10 single point with band energies, 3 runs (18 atoms, spin-polarised): from 46 s (12 k-points, bands at 16 k-points) to 2.6 min (60 k-points, bands at 57 k-points) on 16 vCPUs (Intel Xeon), summing to 5.4 min.", "r²SCAN+rVV10+SOC single point with band energies, 2 runs (18 atoms, 12 k-points): 5.2 min (bands at 16 k-points) and 23 min (with a search for the band edges over many further k-points) on 16 vCPUs (Intel Xeon).", "Together these used 24 vCPU-hours."]}}